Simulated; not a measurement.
{"formula": "Li3Gd(BO3)2", "space_group": "P2_1/c", "property": "orbital make-up of the electronic states", "method": {"name": "r²SCAN, with Löwdin's projections of the states", "program": "our DFT code", "known_error": "In our tests on 61 crystals, our DFT code and VASP agreed within 0.05 eV on a centre and 1 point on a share nine times in ten, but another choice of orbitals often changes a share by 10 to 60% of itself, and typically moves a centre by 0.1 eV, or by 0.3 for an early metal's d and 0.7 for a metal's p."}, "notes": ["Our DFT code projects the states on free atoms' orbitals, made orthogonal by Löwdin's method, and our own script averages over energy, so counts and shares are approximate.", "A shell's centre is the mean energy of the middle 80% of its filled states, over all its element's atoms, and its marks are the means around their 10% and 90% points. Its count includes its share of the bonds, so a formally empty shell has one too.", "What a shell has below the lowest energy that is counted, as in the 2s bands of N, O and F, is left out, so its count can be short.", "r²SCAN puts Gd's filled 4f states about 3 eV too high, and its empty ones too low.", "Energies are from the valence-band top, and states are counted down to −12 eV. A shell may have gaps between its marks, so its centre is a mean and needn't be a level. Weight in a distant band can pull a mark far out, and the centre too.", "The shares of the highest filled and the lowest empty state are means over any states that are degenerate with them. Those within 0.3 eV can differ, since a flatter band nearby can outweigh that state.", "The rest of the states lies in shells that aren't named, such as most elements' outer s, or in no orbital, as between the atoms. Most metals' empty p shells aren't projected on, so their neighbours' counts and shares take in part of that weight.", "The d shell of Gd is wide enough to take in part of the neighbours' states, so its weight in the filled states can be too high.", "These states are calculated without spin–orbit coupling, which would split Gd 4f.", "The remaining notes are on the crystal's structure and ground state.", "The gap in r²SCAN is typically 20 to 30% too narrow, by our tests.", "r²SCAN can choose the wrong magnetic order, or give one to a crystal that really has none."], "caution": "The crystal's structure or ground state is in some doubt; see the notes after the results.", "structure": {"cell": {"a": 8.732, "b": 6.393, "c": 10.071, "beta": 117.01}, "sites": [["Li", "4e", 0.1054, 0.2437, 0.478], ["Li", "4e", 0.2041, 0.5613, 0.1662], ["Li", "4e", 0.3366, 0.7209, 0.5419], ["Gd", "4e", 0.3175, 0.0265, 0.2995], ["B", "4e", 0.0409, 0.6632, 0.8235], ["B", "4e", 0.4482, 0.1702, 0.1066], ["O", "4e", 0.0888, 0.7108, 0.7132], ["O", "4e", 0.1176, 0.2097, 0.6871], ["O", "4e", 0.1643, 0.5598, 0.9484], ["O", "4e", 0.2968, 0.0636, 0.0595], ["O", "4e", 0.4401, 0.6788, 0.2424], ["O", "4e", 0.4905, 0.2163, 0.5125]], "relaxed_in": "r²SCAN", "starting_structure": "a measured one from the Crystallography Open Database"}, "values": {"filled_shells": {"Gd 5d": {"electrons_per_atom": 1.2, "centre_eV": -2.88, "lower_mark_eV": -5.2, "upper_mark_eV": -0.8}, "Gd 4f": {"electrons_per_atom": 7.1, "centre_eV": -2.25, "lower_mark_eV": -2.4, "upper_mark_eV": -1.6}, "B 2p": {"electrons_per_atom": 1.0, "centre_eV": -4.11, "lower_mark_eV": -4.9, "upper_mark_eV": -3.1}, "O 2p": {"electrons_per_atom": 5.0, "centre_eV": -2.45, "lower_mark_eV": -5.1, "upper_mark_eV": -0.6}}, "shares_within_0.3_eV_of_the_valence_band_top_percent": {"O 2p": 92, "Gd 4f": 3, "Gd 5d": 2, "the rest": 2}, "shares_within_0.3_eV_of_the_conduction_band_bottom_percent": {"Gd 4f": 98, "O 2p": 1, "Gd 5d": 1, "the rest": 1}, "shares_of_the_highest_filled_state_percent": {"O 2p": 93, "Gd 4f": 4, "Gd 5d": 2, "the rest": 2}, "shares_of_the_lowest_empty_state_percent": {"Gd 4f": 98, "O 2p": 1, "the rest": 1}}, "ground_state": {"method": "r²SCAN", "program": "our DFT code", "energy_above_hull_meV_per_atom": 0, "magnetic_order": "antiferromagnetic", "kind_of_order_is_decided_in_this_method": false}, "notes_on_the_results": {"notes": ["The remaining notes are on the crystal's structure and ground state.", "The magnetic order is undecided, since the lowest states are too close to rank with confidence."]}, "run_times": {"this_property": ["Our DFT code, r²SCAN single point with density of states (48 atoms, 48 k-points, 441-point k-mesh for the density of states, spin-polarised): 9.2 min on 16 vCPUs (AMD EPYC)."]}}